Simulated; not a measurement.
{"formula": "GaAl4Sb5", "space_group": "Imm2", "property": "Mössbauer parameters", "of": {"nucleus": "121Sb"}, "method": {"name": "r²SCAN+rVV10", "program": "dft", "known_error": "In our tests its isomer shifts missed 16 measured ones by 0.5 mm/s on average, and its quadrupole couplings missed 83 measured ones of various elements, three of them Sb's, by 10% in the median."}, "notes": ["The parameters are for atoms at rest. Velocities are for the γ ray of 37.13 keV. The coupling is eQVzz, for the ground level's tabulated quadrupole moment Q of −543 mb (Stone, IAEA, INDC(NDS)-0833, 2021). A site's number counts its element's sites in the structure's order.", "The isomer shift is against InSb, from the density at the nucleus by a straight line that is fitted to the measured shifts of 16 sites. In our tests that line put InSb itself at +0.47 mm/s, and not at zero. How well it ranks similar crystals hasn't been tested.", "Spin–orbit coupling is left out, which can move the gradients at and beside Sb. In our tests it moved some heavy elements' by next to nothing, and Bi's in Bi₂Se₃ by over half.", "Where the asymmetry is near 1, the signs and Vzz's axis say little.", "The remaining notes are on the crystal's structure and ground state.", "The gap in r²SCAN+rVV10 is typically 20 to 30% too narrow, by our tests.", "With spin–orbit coupling a gap in r²SCAN+rVV10 is usually too narrow, so it needn't be nearer the real one than the gap without."], "caution": "Some of these results are doubtful; see the notes after them.", "values": {"sites": {"Sb1": {"isomer_shift_mm_per_s": 1.12, "quadrupole_coupling_mm_per_s": 2.91, "Vzz_1e21_V_per_m2": 6.65, "asymmetry": 0.99}, "Sb2": {"isomer_shift_mm_per_s": 1.3, "quadrupole_coupling_mm_per_s": -2.49, "Vzz_1e21_V_per_m2": 5.67, "asymmetry": 0.06, "Vzz_axis": "towards a neighbouring Ga"}, "Sb3": {"isomer_shift_mm_per_s": 1.45, "quadrupole_coupling_mm_per_s": -0.11, "Vzz_1e21_V_per_m2": 0.25, "asymmetry": 0.29, "Vzz_axis": "at 30° to its shortest bond (to Al)"}}, "mean_isomer_shift_mm_per_s": 1.32}, "structure": {"cell": {"a": 4.35, "b": 21.729, "c": 6.142}, "sites": [["Ga", "2a", 0, 0, 0], ["Al", "4d", 0, 0.1996, 0.0005], ["Al", "4d", 0, 0.4004, 0.0001], ["Sb", "2b", 0, 0.5, 0.7476], ["Sb", "4d", 0, 0.0994, 0.7503], ["Sb", "4d", 0, 0.2999, 0.7506]], "relaxed_in": "r²SCAN+rVV10", "starting_structure": "a calculated one from the Materials Project"}, "ground_state": {"method": "r²SCAN+rVV10", "program": "dft", "energy_above_hull_meV_per_atom": 1, "magnetic_order": "none"}, "notes_on_the_results": {"notes": ["At Sb1 the asymmetry is so near 1 that the quadrupole coupling and Vzz have no sign.", "By Löwdin's projections, Sb1's valence shell holds 1.41 s and 3.49 p electrons, of which the p orbital along the axis of Vzz holds 1.13 electrons, and the two across it 1.18 each on average; Sb2's valence shell holds 1.41 s and 3.57 p electrons, of which the p orbital along the axis of Vzz holds 1.15 electrons, and the two across it 1.21 each on average; Sb3's valence shell holds 1.41 s and 3.63 p electrons, of which the p orbital along the axis of Vzz holds 1.21 electrons, and the two across it 1.21 each on average. These counts move charge from anions to cations, so they compare only between sites with like neighbours, and to about 0.03 electron. In our tests an imbalance of under 0.2 electron followed the gradient poorly. In a few test crystals an s electron was worth about −19 mm/s of shift, and a p electron +1."]}, "run_times": {"this_property": ["r²SCAN+rVV10 single point with electric field gradients (10 atoms, 200 k-points): 33 s on 4 vCPUs (AMD EPYC).", "r²SCAN+rVV10 single point (10 atoms, 200 k-points): 44 s on 4 vCPUs (AMD EPYC).", "Together these used 5.1 vCPU-minutes."]}}